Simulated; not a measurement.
{"material": "amorphous Sn₅₃Ga₂₆In₂₁ oxide", "family": "amorphous oxide semiconductors", "design": {"base": "Sn", "second": "In", "second_percent": 21, "third": "Ga", "third_percent": 26, "fourth": null, "fourth_percent": 0}, "nominal_atomic_percent": {"Ga": 9.4, "In": 7.59, "O": 63.83, "Sn": 19.17}, "method": "One cell of this glass, which learned potentials quenched from the melt and DFT then relaxed. One cell's values scatter about the glass's. Springs kept the hot anions from pairing. So fast a quench leaves more disorder than a real glass has, and the composition may really crystallise or unmix. VASP then calculated the cells in r²SCAN+rVV10 at one k-point, without spin. A cell counts as relaxed if no force is over 0.15 eV/Å. A learned potential proposes how the ions follow a strain or a field, and directions in which it slides are pinned. That can leave one cell's modulus a fifth too high. The moduli are Voigt's averages, an upper bound. Neighbours are counted within 1.32 times the cation's usual distance to its three nearest anions, and their means are over the cations. The mean bond length averages each kind of bond's median. The formation energy is from the elements' crystals and molecules, whose runs had their own cutoff and k-meshes, with no correction. The electrons' responses are plain r²SCAN's. ε∞ is from our DFT code, by perturbation theory on a 3×3×3 mesh, with the cells as VASP had relaxed them. The ions' part of κ is VASP's, with Born charges from a finite field at one k-point. The spectrum is VASP's, of independent electrons on a 3×3×3 mesh, with the empty bands raised by HSE06's shift. Tauc's line is fitted where α is 30,000 to 200,000 per cm, and no gap is given where it ends well below the cells' lowest transitions. The index is at 633 nm, from our DFT code's ε∞, with that spectrum's dispersion.", "check_against_measurements": {"summary": "Against measurements on dense films and bulk glasses of oxides and oxynitrides, this method's mean error, and its root-mean-square error in a change, were: density 1% low and 5% (45 cases); Young's modulus 18% low and 21% (29 cases); index 1% high and 3% (34 cases); dielectric constant κ 3% low and 37% (76 cases); Tauc gap 13% low and 23% (31 cases, and 1 with no value). Over amorphous materials of all sorts, they were 1% high and 2% for 50 bond lengths, and 1% high and 13% for 53 coordination numbers. No formation energy or thermal conductivity was compared. Those cases had ε∞ from VASP's finite field at one k-point, so the index and κ with our DFT code's ε∞ haven't been compared with measurements.", "properties": {"density": {"bar": "met", "least_change_taken_as_resolved": "12%"}, "Young's modulus": {"bar": "missed, with an error in a change of 21% (23% among films), against a bar of 11% and 64% for predicting no change", "least_change_taken_as_resolved": "26%"}, "refractive index": {"bar": "missed, with an error in a change of 4.1% among films, against a bar of 3.5% and 19% for predicting no change", "least_change_taken_as_resolved": "7%"}, "dielectric constant κ": {"bar": "missed, with an error in a change of 37% (45% among films), against a bar of 15% and 90% for predicting no change", "least_change_taken_as_resolved": "57%"}, "mean bond length": {"bar": "missed, with an error in a change of 2.7% among films, against a bar of 2% and 22% for predicting no change", "least_change_taken_as_resolved": "4%"}, "mean coordination number": {"bar": "missed, with an error in a change of 13% (15% among films), against a bar of 10% and 69% for predicting no change", "least_change_taken_as_resolved": "17%"}}}, "atoms_in_the_cell": {"Ga": 9, "In": 7, "O": 62, "Sn": 19}, "density_g_per_cm3": 6.478, "youngs_modulus_gpa": 129.048, "mean_coordination": 5.714, "mean_bond_length_angstrom": 2.057, "formation_energy_ev_per_atom": -1.821, "static_dielectric_constant": 13.598, "refractive_index": 2.113, "bulk_modulus_gpa": 131.079, "shear_modulus_gpa": 48.3, "electronic_dielectric_constant": 4.255, "hse06_gap_between_levels_at_gamma_ev": 2.467, "failures": [], "structure_from_the_learned_potential": {"cubic_cell_side_angstrom": 10.639, "positions_angstrom": {"Ga": [[0.596, 0.878, 10.566], [8.144, 8.698, 4.059], [0.051, 7.593, 3.587], [5.868, 6.068, 7.217], [0.643, 3.909, 8.702], [3.922, 6.655, 4.912], [8.452, 1.09, 8.738], [5.394, 9.099, 5.631], [3.466, 10.571, 8.949]], "In": [[4.835, 1.894, 7.053], [10.414, 9.231, 8.205], [3.217, 3.272, 10.278], [8.848, 6.446, 9.563], [8.929, 9.181, 0.657], [4.149, 1.626, 3.738], [1.621, 10.459, 3.056]], "O": [[4.91, 3.589, 3.038], [10.3, 4.96, 10.103], [3.82, 3.068, 5.458], [8.691, 2.832, 9.337], [3.46, 0.113, 7.139], [7.575, 2.655, 1.491], [4.122, 1.697, 9.078], [0.016, 1.205, 3.629], [9.181, 8.238, 2.572], [8.429, 2.634, 4.16], [6.03, 10.513, 6.659], [5.958, 4.069, 6.865], [2.48, 1.673, 2.317], [6.92, 0.382, 9.646], [1.322, 8.784, 4.333], [0.873, 3.396, 4.556], [8.4, 10.2, 7.545], [7.37, 5.572, 8.321], [5.174, 0.556, 2.08], [3.625, 5.602, 6.626], [9.521, 7.414, 7.836], [1.257, 2.479, 9.88], [1.433, 2.951, 7.094], [4.041, 7.328, 3.139], [9.905, 4.555, 7.569], [10.035, 4.26, 2.243], [9.338, 1.952, 6.584], [4.273, 10.178, 4.314], [6.024, 1.97, 5.063], [1.206, 5.968, 6.624], [8.301, 10.573, 4.304], [5.851, 8.427, 1.154], [2.815, 7.306, 10.325], [4.817, 9.268, 9.271], [4.63, 5.729, 0.96], [7.088, 1.995, 7.576], [2.746, 5.414, 4.114], [10.41, 5.855, 4.301], [6.329, 7.946, 6.953], [2.236, 4.228, 1.433], [2.168, 0.76, 4.93], [10.428, 8.108, 10.216], [6.331, 8.639, 4.066], [9.398, 7.969, 5.167], [4.706, 6.482, 8.706], [1.918, 10.257, 9.891], [7.873, 0.087, 1.521], [2.309, 4.771, 9.007], [5.644, 6.046, 5.239], [0.346, 10.118, 1.343], [1.208, 7.152, 2.03], [3.772, 8.199, 5.92], [0.551, 10.476, 6.731], [7.626, 8.216, 9.832], [9.803, 0.139, 9.638], [7.073, 4.938, 3.292], [2.973, 9.43, 1.741], [5.255, 3.04, 0.328], [10.218, 2.021, 1.206], [7.712, 5.181, 0.516], [1.825, 8.38, 7.778], [8.276, 5.0, 5.728]], "Sn": [[1.532, 8.605, 0.536], [9.128, 3.707, 0.469], [9.865, 6.274, 6.291], [8.01, 3.838, 7.526], [5.752, 4.072, 4.821], [6.705, 9.327, 8.363], [6.281, 1.262, 0.643], [4.867, 7.489, 10.407], [7.672, 0.968, 5.88], [0.517, 1.653, 5.762], [8.937, 4.542, 3.883], [2.251, 9.573, 6.033], [8.838, 1.267, 2.777], [4.815, 9.182, 2.643], [2.653, 6.568, 8.137], [6.122, 4.422, 1.56], [1.011, 2.994, 2.552], [2.878, 5.985, 2.154], [2.217, 4.344, 5.804]]}}, "structure_relaxed_by_dft": {"cubic_cell_side_angstrom": 10.625, "positions_angstrom": {"Ga": [[0.597, 0.87, 10.561], [8.134, 8.68, 4.056], [0.057, 7.576, 3.582], [5.867, 6.058, 7.205], [0.648, 3.902, 8.693], [3.909, 6.649, 4.908], [8.442, 1.085, 8.724], [5.387, 9.089, 5.619], [3.456, 10.551, 8.947]], "In": [[4.813, 1.894, 7.049], [10.404, 9.214, 8.196], [3.224, 3.27, 10.267], [8.839, 6.438, 9.562], [8.905, 9.162, 0.653], [4.14, 1.634, 3.728], [1.628, 10.441, 3.049]], "O": [[4.886, 3.611, 3.026], [10.3, 4.95, 10.093], [3.815, 3.069, 5.45], [8.67, 2.831, 9.337], [3.454, 0.125, 7.132], [7.564, 2.655, 1.498], [4.124, 1.687, 9.089], [0.01, 1.179, 3.633], [9.162, 8.21, 2.562], [8.429, 2.627, 4.157], [6.014, 10.513, 6.647], [5.939, 4.065, 6.864], [2.477, 1.668, 2.287], [6.9, 0.379, 9.628], [1.338, 8.761, 4.328], [0.871, 3.384, 4.54], [8.393, 10.182, 7.522], [7.362, 5.558, 8.326], [5.164, 0.567, 2.072], [3.618, 5.595, 6.614], [9.502, 7.403, 7.831], [1.267, 2.469, 9.865], [1.43, 2.942, 7.081], [4.027, 7.327, 3.133], [9.889, 4.54, 7.557], [10.019, 4.257, 2.244], [9.319, 1.952, 6.579], [4.262, 10.169, 4.303], [6.02, 1.976, 5.029], [1.201, 5.962, 6.63], [8.264, 10.561, 4.292], [5.859, 8.426, 1.149], [2.822, 7.298, 10.311], [4.807, 9.247, 9.253], [4.631, 5.728, 0.964], [7.068, 1.996, 7.57], [2.724, 5.403, 4.099], [10.402, 5.838, 4.306], [6.328, 7.936, 6.939], [2.233, 4.224, 1.42], [2.175, 0.765, 4.92], [10.41, 8.078, 10.206], [6.317, 8.614, 4.049], [9.394, 7.962, 5.171], [4.706, 6.467, 8.695], [1.897, 10.231, 9.87], [7.859, 0.088, 1.513], [2.321, 4.765, 9.001], [5.642, 6.047, 5.223], [0.338, 10.096, 1.355], [1.207, 7.136, 2.028], [3.762, 8.193, 5.925], [0.54, 10.461, 6.713], [7.604, 8.201, 9.814], [9.781, 0.126, 9.635], [7.075, 4.939, 3.288], [2.976, 9.418, 1.723], [5.263, 3.052, 0.312], [10.206, 2.019, 1.204], [7.705, 5.185, 0.519], [1.823, 8.372, 7.772], [8.258, 4.984, 5.731]], "Sn": [[1.524, 8.583, 0.537], [9.119, 3.71, 0.473], [9.849, 6.262, 6.291], [7.994, 3.831, 7.526], [5.748, 4.071, 4.813], [6.696, 9.317, 8.346], [6.272, 1.269, 0.635], [4.876, 7.477, 10.39], [7.653, 0.978, 5.867], [0.511, 1.647, 5.746], [8.928, 4.535, 3.887], [2.252, 9.568, 6.026], [8.828, 1.261, 2.769], [4.81, 9.173, 2.634], [2.659, 6.564, 8.13], [6.118, 4.423, 1.561], [1.017, 2.997, 2.537], [2.878, 5.976, 2.146], [2.206, 4.339, 5.793]]}}, "run_times": ["r²SCAN response to a field in our DFT code, 4 runs (97 to 102 atoms): 25 to 30 s each on one H100."]}